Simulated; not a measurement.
{"formula": "RbBeTiTe3", "space_group": "P2_1/m", "property": "electric field gradients and quadrupole couplings", "method": {"name": "r²SCAN+rVV10", "program": "dft", "known_error": "In our tests on 74 crystals, none a known magnet or with a U, 83 quadrupole couplings lay typically 10% from the measured ones, but small ones can be far off, and in four salts with nearly degenerate d orbitals Fe's Mössbauer splittings were mostly 1.6 to 3 times too large."}, "notes": ["The gradients are for atoms at rest. Vzz is the tensor's principal value of largest size. A coupling is the size of eQVzz/h, for the isotope's tabulated quadrupole moment Q (Stone, IAEA, INDC(NDS)-0833, 2021). A site's number counts its element's sites in the structure's order.", "Spin–orbit coupling is left out, which can move the gradients at and beside Te. In our tests it moved some heavy elements' by next to nothing, and Bi's in Bi₂Se₃ by over half.", "The gradients are those of the magnetic state, whose order, uneven filling of the orbitals or slight distortion can give a site a gradient or an asymmetry that the structure's symmetry forbids. Where it makes a site's atoms differ, the largest is given. An NQR line leaves out the hyperfine field of that order, which would split it.", "The remaining notes are on the crystal's structure and ground state.", "r²SCAN+rVV10 can give a metal moments that are too large, or that the real one lacks, and can choose the wrong order."], "caution": "Some of these results are doubtful; see the notes after them.", "structure": {"cell": {"a": 9.787, "b": 4.022, "c": 10.019, "beta": 113.42}, "sites": [["Rb", "2e", 0.1943, 0.25, 0.2372], ["Be", "2e", 0.0773, 0.25, 0.596], ["Ti", "2e", 0.6417, 0.25, 0.1229], ["Te", "2e", 0.1423, 0.25, 0.8563], ["Te", "2e", 0.5296, 0.25, 0.8255], ["Te", "2e", 0.8008, 0.25, 0.4556]], "relaxed_in": "r²SCAN+rVV10", "starting_structure": "a calculated one from the Alexandria database"}, "values": {"sites": {"Rb": {"Vzz_1e21_V_per_m2": 2.4, "asymmetry": 0.91, "isotope": "87Rb", "quadrupole_coupling_size_MHz": 7.74, "highest_NQR_line_MHz": 4.37}, "Be": {"Vzz_1e21_V_per_m2": -0.12, "asymmetry": 0.12, "isotope": "9Be", "quadrupole_coupling_size_MHz": 0.157, "highest_NQR_line_MHz": 0.079}, "Ti": {"Vzz_1e21_V_per_m2": -2.94, "asymmetry": 0.61, "Vzz_axis": "along c", "isotope": "49Ti", "quadrupole_coupling_size_MHz": 17.6, "highest_NQR_line_MHz": 3.62}, "Te1": {"Vzz_1e21_V_per_m2": -2.1, "asymmetry": 0.99}, "Te2": {"Vzz_1e21_V_per_m2": -3.72, "asymmetry": 0.5}, "Te3": {"Vzz_1e21_V_per_m2": -14.3, "asymmetry": 0.34}}}, "ground_state": {"method": "r²SCAN+rVV10", "program": "dft", "energy_above_hull_meV_per_atom": 24, "magnetic_order": "ferromagnetic", "kind_of_order_is_decided_in_this_method": false}, "notes_on_the_results": {"notes": ["At Rb, Be, Te1, Te2 and Te3, a coarser mesh of k-points may change the gradient by up to a quarter, or by 0.04 × 10²¹ V/m² where it is small.", "Where the asymmetry is near 1, Vzz's sign and axis say little.", "The remaining notes are on the crystal's structure and ground state.", "The magnetic order is undecided, since the lowest states are too close to rank with confidence.", "The ground state's bands, in r²SCAN+rVV10, touch or overlap only slightly, and that functional can close a real gap."]}, "run_times": {"this_property": ["r²SCAN+rVV10 single point with electric field gradients, 2 runs (12 atoms, spin-polarised): 63 s (240 k-points) and 2.2 min (528 k-points) on 16 vCPUs (Intel Xeon)."]}}